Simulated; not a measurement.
{"formula": "SrAl2S4", "space_group": "Cccm", "property": "Bader charges", "method": {"name": "r²SCAN, with Bader's analysis of the density", "program": "our DFT code", "known_error": "In our tests on over 100 crystals, our DFT code's and VASP's mean charges of an element differed by 0.01 e in the median, and by about 0.3 e at most, in perchlorates, where our DFT code's match a calculation with all the electrons."}, "notes": ["A Bader charge is not an oxidation state: in a salt it's usually smaller, and in an alloy it also counts how the atoms share the space.", "Our own script averages the atoms' charges, and gives any maximum of the density on a bond between two like atoms of a non-metal or metalloid to those atoms.", "The remaining notes are on the crystal's structure and ground state.", "A real form can lie above another if it is made at high pressure or temperature. DFT can also misrank two forms, as r²SCAN puts rutile above anatase, and hcp Co above bcc.", "The gap in r²SCAN is typically 20 to 30% too narrow, by our tests."], "caution": "The crystal's structure or ground state is in some doubt; see the notes after the results.", "structure": {"cell": {"a": 5.936, "b": 10.555, "c": 10.584}, "sites": [["Sr", "4a", 0, 0, 0.25], ["Al", "8l", 0.001, 0.2606, 0], ["S", "8k", 0.25, 0.25, 0.1614], ["S", "8l", 0.2337, 0.911, 0]], "relaxed_in": "r²SCAN", "starting_structure": "a calculated one from the Materials Project"}, "values": {"mean_charges_e": {"Sr": 1.6, "Al": 2.35, "S": -1.58}, "mean_basin_volumes_Å3": {"Sr": 19.6, "Al": 5.1, "S": 33.3}}, "ground_state": {"method": "r²SCAN", "program": "our DFT code", "energy_above_hull_meV_per_atom": 9, "magnetic_order": "none"}, "notes_on_the_results": {"notes": ["The remaining notes are on the crystal's structure and ground state.", "The crystal lies 9 meV per atom above another structure of this formula, one from the Materials Project in space group Fddd."]}, "run_times": {"this_property": ["Our DFT code, r²SCAN single point with Bader charges (14 atoms, 120 k-points): 19 s on 4 vCPUs (AMD EPYC)."]}}